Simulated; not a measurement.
{"formula": "KBe2ScCl8", "space_group": "R-3", "property": "spin–orbit splittings at the band edges", "method": {"name": "r²SCAN with spin–orbit coupling", "program": "dft", "known_error": "In our tests on 11 semiconductors with no atom heavier than tellurium, r²SCAN's split-off energies were typically 5% under the measured ones (in Carrier and Wei, arXiv:cond-mat/0403409), while its gaps are usually too narrow, and its spin splittings have had only one test against measurement (Sakano et al., arXiv:1205.3005)."}, "notes": ["The bands, and so the gap, were made self-consistent with spin–orbit coupling, with no atom moved.", "The crystal has an inversion, which with time reversal keeps every level twofold, so no band's spins are split.", "Coordinates of k are in the reciprocal axes of the conventional cell.", "The remaining notes are on the crystal's structure and ground state.", "The gap of a halide in r²SCAN+rVV10 is typically 25 to 35% too narrow, by our tests."], "structure": {"cell": {"a": 5.987, "c": 26.21}, "sites": [["K", "3a", 0, 0, 0], ["Be", "6c", 0, 0, 0.2497], ["Sc", "3b", 0, 0, 0.5], ["Cl", "6c", 0, 0, 0.3233], ["Cl", "18f", 0.0089, 0.3434, 0.8891]], "relaxed_in": "r²SCAN+rVV10", "starting_structure": "a calculated one from the Alexandria database"}, "values": {"r²SCAN_gap_without_the_coupling_eV": 3.23, "r²SCAN_gap_with_the_coupling_eV": 3.23, "valence_top_at": "near k = (0.33, 0.33, 0)", "conduction_bottom_at": "zone-boundary point k = (0, 0.5, 1)", "valence_spin_splitting_meV": 0, "valence_spin_splitting_coefficient_α_eV_Å": 0, "conduction_spin_splitting_meV": 0, "conduction_spin_splitting_coefficient_α_eV_Å": 0}, "ground_state": {"method": "r²SCAN+rVV10", "program": "dft", "energy_above_hull_meV_per_atom": 38, "magnetic_order": "none"}, "notes_on_the_results": {"notes": ["Without the coupling, the conduction edge at the zone-boundary point k = (0, 0.5, 1) has three levels within 281 meV. With it, the second pair of levels there lies 146 meV higher than the first, and the third 282 meV higher. The closest fit to one threefold level has a split-off energy of 23 meV. That doesn't count as a value, since unrelated levels can fit so small an energy by chance.", "Without the coupling, the valence edge isn't a threefold level that lies clear of the other bands, so it gets no split-off energy."]}, "run_times": {"this_property": ["r²SCAN single point, 2 runs (12 atoms): 8 s (32 k-points) and 28 s (196 k-points) on 4 vCPUs (Intel Xeon).", "r²SCAN single point with band energies, 3 runs (12 atoms, 32 k-points): from 11 s (bands at 52 k-points) to 14 s (bands at 30 k-points) on 4 vCPUs (Intel Xeon), summing to 38 s.", "r²SCAN+SOC single point with band energies (12 atoms, 32 k-points, with a search for the band edges over many further k-points): 3 s on 16 vCPUs (AMD EPYC).", "Together these used 5.7 vCPU-minutes."]}}